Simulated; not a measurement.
{"formula": "PbS", "space_group": "Fm-3m", "property": "the elastic constants, and the bulk, shear and Young's moduli, in a hybrid", "method": {"name": "small strains in a hybrid, starting from the crystal as relaxed in HSEsol", "program": "dft", "run_in": "HSEsol", "as_run": ["The DFT code strained the relaxed crystal in HSEsol. Its stresses are corrected for a coarse k-mesh by runs of r²SCAN."], "in_general": "The crystal is strained slightly along each independent direction, in the hybrid that relaxed it and its own magnetic order. Each cell's atoms are relaxed on a coarse k-mesh, and r²SCAN's change of stress on a fine one corrects for that, except in a magnetic or correlated insulator, or where a strain nearly closes r²SCAN's gap. The moduli are Hill's means at 0 K. The DFT code relaxes the crystal and each strained cell's atoms, and gives the stresses. Our own scripts combine them and fit the constants."}, "notes": ["The DFT code strained the relaxed crystal in HSEsol. Its stresses are corrected for a coarse k-mesh by runs of r²SCAN."], "caution": "Some of these results are doubtful; see the notes after them.", "values": {"bulk_modulus_in_GPa": 64, "shear_modulus_in_GPa": 35, "Young's_modulus_in_GPa": 89}, "structure": {"cell": {"a": 5.895}, "sites": [["Pb", "4a", 0, 0, 0], ["S", "4b", 0.5, 0.5, 0.5]], "relaxed_in": "HSEsol", "starting_structure": "a measured one from the Crystallography Open Database"}, "notes_on_the_results": {"notes": ["Elastic constants in GPa (atoms relaxed under strains of about 1%): C₁₁ = 155, C₁₂ = 17.7, C₄₄ = 21.8.", "A polycrystal, by Hill's mean: bulk modulus 63.5 GPa, shear modulus 35.3 GPa, Young's modulus 89.3 GPa, Poisson's ratio 0.27. The crystal is so anisotropic that the mean is only a rough guide, since Reuss's and Voigt's bounds put the shear modulus between 30.0 and 40.6 GPa.", "Held at the hybrid's lattice and not its own, and with its atoms relaxed, r²SCAN gives a bulk modulus of 68.7 GPa and a shear modulus of 34.7 GPa."]}, "run_times": {"this_calculation": ["r²SCAN relaxation in a fixed cell for the elastic constants, 3 runs (2 atoms, 1,024 k-points, 1 step): 2 to 7 s each on 4 vCPUs (AMD EPYC), summing to 14 s.", "HSEsol relaxation in a fixed cell for the elastic constants, 2 runs (2 atoms, 6×6×6 k-mesh, 1 step): 8 s each on 16 vCPUs (AMD EPYC).", "r²SCAN single point for the elastic constants, 4 runs (2 atoms): from 1 s (6×6×6 k-mesh) to 2 s (1,024 k-points) on 4 vCPUs (AMD EPYC), summing to 6 s.", "Together these used 5.6 vCPU-minutes."]}}